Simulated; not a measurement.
{"formula": "Cr2Ni5Ru", "space_group": "Immm", "property": "optical response and colour of a metal", "method": {"name": "r²SCAN", "program": "dft", "known_error": "In our tests on 21 metals, its reflectance near 633 nm missed the measured one by 4 percentage points in the median, but by 19 to 28 in copper, TiN and AuAl₂, and in an earlier test by 38 in VN."}, "notes": ["The spectrum is that of independent particles, without local fields or spin–orbit coupling. The free electrons' damping isn't calculated, but taken as 0.1 eV. The transitions between bands are smeared by 0.1 eV, and their lifetimes, which would smooth peaks and dips, are left out.", "A reflectance is a flat surface's at normal incidence, and the colour is that of its mirror reflection in daylight. They and ε are means over polarisations. The film is free-standing and has that mean ε, and the sunlight is AM1.5G. The sphere is far smaller than the wavelength, and a value for a range is a mean over photon energy.", "These are the figures of the magnetic order that is given, and can change much with that order. The plasma energy and colour can be far off if the moments are false.", "The lowest plasmon is taken as the first energy at which ε₁ rises through zero with an ε₂ under 2, or under 5 if that zero is sharp.", "The remaining notes are on the crystal's structure and ground state.", "r²SCAN puts the magnetic metals Cr, Fe and Co too low in energy beside many of their compounds, so one that has been made can seem unstable, most of all where that element is among its competing phases.", "r²SCAN can give a metal moments that are too large, or that the real one lacks, and can choose the wrong order."], "caution": "The crystal's structure or ground state is in some doubt; see the notes after the results.", "structure": {"cell": {"a": 5.033, "b": 5.05, "c": 7.32}, "sites": [["Cr", "2a", 0, 0, 0], ["Cr", "2d", 0.5, 0, 0.5], ["Ni", "2b", 0, 0.5, 0.5], ["Ni", "8k", 0.25, 0.25, 0.25], ["Ru", "2c", 0.5, 0.5, 0]], "relaxed_in": "r²SCAN", "starting_structure": "a calculated one from the Alexandria database"}, "values": {"unscreened_plasma_energy_of_free_electrons_eV": 4.22, "least_unscreened_plasma_energy_over_polarisations_eV": 4.13, "polarisation_of_plasmon_and_onset": "none, as they are those of the mean ε", "lowest_plasmon_eV": null, "interband_onset_eV": null, "reflectance_percent": {"450 nm": 64, "550 nm": 64, "633 nm": 64, "650 nm": 65}, "permittivity_at_633_nm": {"ε1": -6.7, "ε2": 31}, "interband_ε2": {"0.5 eV": 102, "0.75 eV": 64, "1 eV": 54, "1.25 eV": 52, "1.5 eV": 44, "2 eV": 31, "3 eV": 17, "5 eV": 6.7}, "plasmonic_quality_−ε1/ε2_at_633_nm": 0.22, "colour_CIELAB": {"L*": 84, "a*": 0, "b*": 0, "C*": 0}, "sunlight_absorbed_by_an_opaque_piece_percent": 32, "daylight_through_a_10_nm_film_percent": 14, "width_of_hyperbolic_range_eV": 0.0, "absorption_of_a_small_sphere_in_water_um2_per_um3": {"400 to 700 nm": 11, "700 to 1350 nm": 3.1}, "mean_interband_ε2_from_800_to_2500_nm": 59}, "ground_state": {"method": "r²SCAN", "program": "dft", "energy_above_hull_meV_per_atom": 52, "magnetic_order": "ferrimagnetic"}, "notes_on_the_results": {"notes": ["The free electrons' plasma energy is 4.22 eV (4.3 along a, 4.1 along b and 4.2 along c). The mean ε₁ first rises through zero at 10.82 eV, but with an ε₂ of 2.1 that is too damped to count as a plasmon. With such a loss a zero counts only if its width is under a fifth of its energy, and this one's width is 9.78 eV. The mean ε has no plasmon up to 24 eV.", "The mean ε₂ of the transitions between bands is already over 1 at 0.3 eV, the lowest energy that is looked at, so no onset is given.", "The absorption of a small sphere of it in water has no strong, clear peak between 0.5 and 5 eV, but rises to 79 μm² per μm³ by 5 eV. The sphere's plasmon needs ε₁ near −3.5 and a small ε₂.", "From 0.89 eV to 1.19 eV, ε₁ is negative for one polarisation and positive for another. But to count as hyperbolic it has to be larger in size than ε₂ in both, and no such range is 0.05 eV wide. Within that stretch it comes nearest at 1.00 eV, where ε is −13 + 53i along a, 1.3 + 59i along b and 7.8 + 55i along c.", "The remaining notes are on the crystal's structure and ground state.", "The ground state leaves out spin–orbit coupling, which is strong on Ru, and can change or remove the moments, and with them the order and any gap."]}, "run_times": {"this_property": ["r²SCAN single point with independent-particle optics (8 atoms, 10×10×10 k-mesh, 142 bands, k·p interpolation between the k-points, spin-polarised): 3.0 min on 16 vCPUs (Intel Xeon)."]}}